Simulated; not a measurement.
{"material": "amorphous Zr₆₁Ta₂₅Cu₁₄", "family": "amorphous metals", "design": {"base": "Zr", "second": "Ta", "second_percent": 25, "third": "Cu", "third_percent": 14, "fourth": null, "fourth_percent": 0}, "nominal_atomic_percent": {"Cu": 14.0, "Ta": 25.0, "Zr": 61.0}, "method": "One cell of this glass, which learned potentials quenched from the melt and DFT then relaxed. One cell's values scatter about the glass's. So fast a quench leaves more disorder than a real glass has, and the composition may really crystallise or unmix. VASP then calculated the cells in r²SCAN at one k-point, without spin. A cell counts as relaxed if no force is over 0.15 eV/Å. For the moduli, our DFT code relaxed the atoms of this cell further, to a tolerance of 0.01 eV/Å, in r²SCAN at one k-point, at VASP's volume and with spin treated as in VASP. Atoms moved by up to 0.68 Å, so the moduli are of a slightly different structure from the other values'. Our DFT code then relaxed the atoms again under each of six strains, at ±1%. A cell gives no moduli if an atom then moves by over 0.15 Å. One k-point is coarse for a metal, so a finer mesh could move the moduli either way. The moduli are Voigt's averages, an upper bound. Neighbours are counted within the mean of their solid-angle shells, and their means are over the atoms. The mean bond length averages each kind of bond's median. The formation energy is from the elements' crystals and molecules, whose runs had their own cutoff and k-meshes, with no correction.", "check_against_measurements": {"summary": "Against measurements on amorphous metals, this method's mean error, and its root-mean-square error in a change, were: density 3% high and 9% (31 cases); Young's modulus 9% low and 17% (58 cases, and 2 with no value). Over amorphous materials of all sorts, they were 1% high and 2% for 50 bond lengths, and 1% high and 13% for 53 coordination numbers. No formation energy or thermal conductivity was compared. Magnetisations were compared almost only for alloys rich in Fe, Co and Ni. The spins start parallel, so a dilute alloy can keep a moment here and really be no ferromagnet, as Co₄₅Y₅₅ did, with 0.12 T. Moduli for which DFT relaxed the atoms under strain, as here, weren't compared with measurements. In those that were, a learned potential proposed how the atoms shift, which relaxes them less fully, and so gives stiffer values. So this record's method is probably further below measured moduli, on average, than that comparison shows.", "properties": {"density": {"bar": "missed, with an error in a change of 9%, against a bar of 5.5% and 80% for predicting no change", "least_change_taken_as_resolved": "10%"}, "Young's modulus": {"bar": "unchecked", "least_change_taken_as_resolved": "22%"}}}, "atoms_in_the_cell": {"Cu": 14, "Ta": 26, "Zr": 62}, "density_g_per_cm3": 8.938, "youngs_modulus_gpa": 59.654, "mean_coordination": 12.235, "mean_bond_length_angstrom": 3.071, "formation_energy_ev_per_atom": 0.112, "bulk_modulus_gpa": 111.195, "shear_modulus_gpa": 21.145, "failures": [], "structure_from_the_learned_potential": {"cubic_cell_side_angstrom": 12.8, "positions_angstrom": {"Cu": [[2.858, 1.261, 11.057], [5.859, 11.364, 9.953], [0.666, 1.841, 12.588], [5.674, 5.245, 8.98], [0.219, 10.987, 3.716], [12.65, 7.685, 4.095], [7.375, 11.11, 12.051], [11.739, 9.116, 2.233], [9.419, 1.786, 2.771], [7.219, 2.888, 2.359], [7.028, 4.757, 0.478], [8.272, 5.372, 8.45], [1.971, 12.528, 12.719], [7.667, 11.48, 3.523]], "Ta": [[6.151, 9.212, 6.964], [8.077, 8.28, 11.81], [3.185, 1.768, 3.757], [3.38, 9.344, 6.195], [1.057, 8.139, 0.585], [6.706, 7.512, 1.274], [3.141, 12.086, 2.469], [4.368, 8.952, 9.019], [2.783, 8.058, 11.258], [1.432, 11.074, 8.079], [2.035, 6.302, 2.751], [9.445, 7.514, 2.076], [2.814, 5.797, 9.623], [10.78, 1.771, 10.786], [9.885, 6.534, 4.587], [0.635, 5.074, 7.874], [2.904, 4.551, 4.63], [2.284, 11.997, 5.389], [4.939, 12.387, 12.713], [3.893, 7.634, 1.103], [4.28, 11.566, 7.682], [0.605, 9.621, 5.951], [6.881, 7.572, 9.199], [11.204, 1.1, 0.811], [2.917, 10.202, 0.363], [5.418, 0.839, 2.486]], "Zr": [[8.956, 8.507, 7.022], [7.004, 12.383, 7.495], [8.822, 10.103, 1.358], [7.605, 3.856, 10.453], [2.236, 0.955, 8.258], [9.355, 5.844, 12.443], [5.56, 3.701, 4.625], [3.077, 1.928, 0.846], [0.401, 9.861, 10.994], [9.105, 2.04, 7.93], [11.764, 7.202, 6.921], [10.896, 1.935, 5.021], [2.266, 5.276, 12.628], [2.313, 9.334, 3.257], [9.008, 2.775, 0.071], [3.326, 3.745, 7.508], [0.495, 0.735, 2.945], [0.238, 0.045, 10.51], [4.389, 6.657, 7.197], [6.543, 3.217, 7.498], [10.272, 11.656, 11.759], [10.36, 4.722, 6.886], [7.417, 5.596, 3.045], [3.133, 11.328, 10.452], [7.889, 0.605, 10.677], [8.551, 3.746, 5.005], [12.108, 6.351, 1.819], [12.129, 2.244, 8.054], [5.476, 9.347, 11.799], [4.241, 3.588, 10.587], [10.303, 4.274, 2.48], [7.136, 6.228, 6.147], [12.535, 4.924, 4.767], [11.91, 3.987, 12.607], [10.521, 12.12, 3.147], [5.14, 1.097, 9.474], [5.183, 11.38, 4.781], [10.93, 8.568, 12.431], [0.094, 6.598, 10.758], [4.598, 1.252, 6.252], [7.594, 8.73, 4.128], [5.362, 6.223, 11.622], [9.921, 7.38, 9.654], [10.817, 4.456, 9.754], [5.491, 10.268, 1.981], [12.229, 12.356, 6.171], [4.501, 4.671, 1.895], [12.74, 11.18, 0.949], [1.076, 3.398, 10.256], [11.487, 9.83, 8.324], [9.156, 11.527, 5.94], [1.497, 8.184, 8.441], [8.277, 10.166, 9.581], [10.389, 12.438, 8.814], [5.979, 2.327, 12.681], [7.874, 0.129, 1.212], [0.964, 3.622, 2.374], [1.853, 6.927, 5.705], [4.699, 7.21, 4.041], [1.151, 2.27, 5.636], [7.522, 1.099, 4.733], [10.673, 9.413, 4.599]]}}, "structure_relaxed_by_dft": {"cubic_cell_side_angstrom": 12.786, "positions_angstrom": {"Cu": [[2.884, 1.267, 11.071], [5.832, 11.277, 9.903], [0.524, 1.631, 12.716], [5.574, 5.242, 8.963], [0.206, 10.979, 3.701], [12.731, 7.784, 3.985], [7.352, 11.15, 11.952], [11.671, 9.162, 2.176], [9.134, 1.673, 2.86], [7.118, 2.979, 2.38], [7.05, 4.91, 0.505], [8.51, 5.19, 8.223], [2.006, 12.478, 12.676], [7.611, 11.745, 3.363]], "Ta": [[6.195, 9.192, 7.073], [8.031, 8.132, 11.839], [3.189, 1.794, 3.749], [3.433, 9.407, 6.11], [1.044, 8.103, 0.574], [6.684, 7.66, 1.446], [3.133, 12.094, 2.553], [4.415, 8.849, 9.096], [2.82, 8.012, 11.253], [1.325, 11.088, 8.134], [2.083, 6.328, 2.712], [9.501, 7.57, 2.069], [2.833, 5.814, 9.572], [10.705, 1.64, 10.908], [9.939, 6.482, 4.539], [0.704, 4.989, 7.801], [2.967, 4.654, 4.617], [2.21, 12.054, 5.392], [4.94, 12.437, 12.66], [3.913, 7.611, 1.091], [4.206, 11.495, 7.694], [0.64, 9.66, 5.926], [6.915, 7.399, 9.209], [11.021, 1.064, 0.95], [2.916, 10.183, 0.408], [5.421, 0.888, 2.448]], "Zr": [[8.973, 8.571, 7.067], [6.985, 12.299, 7.567], [8.661, 10.09, 1.272], [7.624, 4.186, 10.505], [2.196, 0.974, 8.223], [9.461, 5.831, 12.475], [5.489, 3.838, 4.784], [3.019, 1.952, 0.847], [0.413, 9.862, 11.048], [9.129, 1.94, 7.768], [11.788, 7.136, 6.846], [10.852, 1.834, 4.929], [2.361, 5.228, 12.566], [2.3, 9.328, 3.217], [8.924, 2.848, 0.158], [3.371, 3.75, 7.437], [0.475, 0.78, 2.937], [0.223, 0.03, 10.481], [4.439, 6.677, 7.113], [6.544, 3.215, 7.598], [10.23, 11.622, 11.769], [10.589, 4.504, 6.72], [7.498, 5.625, 3.07], [3.121, 11.28, 10.442], [7.811, 0.763, 10.558], [8.473, 3.722, 4.974], [12.148, 6.313, 1.792], [12.178, 2.108, 8.085], [5.485, 9.365, 11.864], [4.261, 3.55, 10.51], [10.365, 4.163, 2.535], [7.181, 6.233, 6.213], [12.645, 5.002, 4.654], [11.861, 3.864, 12.58], [10.438, 11.983, 3.134], [5.064, 1.031, 9.41], [5.224, 11.483, 4.838], [10.9, 8.511, 12.295], [0.122, 6.507, 10.702], [4.487, 1.259, 6.269], [7.645, 8.915, 4.178], [5.31, 6.248, 11.643], [9.979, 7.186, 9.566], [10.785, 4.226, 9.71], [5.49, 10.368, 2.062], [12.153, 12.286, 6.198], [4.54, 4.7, 1.892], [12.746, 11.214, 0.958], [1.098, 3.313, 10.3], [11.467, 9.731, 8.416], [9.077, 11.533, 5.873], [1.557, 8.19, 8.42], [8.248, 10.018, 9.661], [10.286, 12.325, 8.841], [5.903, 2.468, 12.652], [7.829, 0.199, 0.984], [0.993, 3.681, 2.291], [1.929, 7.005, 5.703], [4.784, 7.327, 4.022], [1.099, 2.309, 5.581], [7.34, 1.139, 4.904], [10.691, 9.358, 4.654]]}}, "run_times": ["tight r²SCAN relaxation in our DFT code, 6 runs (98 to 102 atoms): 63 to 129 s each on 16 vCPUs (AMD EPYC).", "r²SCAN relaxations in our DFT code at a strain of each sign, 30 runs (98 to 102 atoms): 94 to 359 s each on 16 vCPUs (AMD EPYC, Intel Xeon)."]}